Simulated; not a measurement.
{"formula": "Ti3Nb3Sn2", "space_group": "Pmm2", "property": "a calculation that gave no result", "of": {"calculation": "magnetocrystalline anisotropy", "settings": {"functional": "r2SCAN", "self-consistent": false}}, "method": {"name": "magnetocrystalline anisotropy, for the crystal as relaxed in r²SCAN", "program": "dft"}, "notes": ["The remaining notes are on the crystal's structure and ground state.", "r²SCAN can give a metal moments that are too large, or that the real one lacks, and can choose the wrong order."], "structure": {"cell": {"a": 5.25, "b": 5.306, "c": 5.288}, "sites": [["Ti", "1a", 0, 0, 0], ["Ti", "2h", 0.5, 0.25, 0.2566], ["Nb", "1a", 0, 0, 0.5005], ["Nb", "2f", 0.2471, 0.5, 0.7405], ["Sn", "1b", 0, 0.5, 0.2425], ["Sn", "1c", 0.5, 0, 0.7539]], "relaxed_in": "r²SCAN", "starting_structure": "a calculated one from the Open Quantum Materials Database"}, "ground_state": {"method": "r²SCAN", "program": "dft", "energy_above_hull_meV_per_atom": 56, "magnetic_order": "ferromagnetic"}, "notes_on_the_results": {"notes": ["The anisotropy is not settled, since the spins' response to spin–orbit coupling could not be solved.", "The remaining notes are on the crystal's structure and ground state.", "Another structure of this formula, one from the Materials Project in space group R32, lies 12 meV per atom below the crystal."]}, "run_times": {"this_calculation": ["r²SCAN single point with force-theorem magnetic anisotropy, stopped by an error (8 atoms, 250 k-points, spin-polarised): 94 s on 16 vCPUs (Intel Xeon)."]}}